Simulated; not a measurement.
{"formula": "V12P7", "space_group": "P-6", "property": "Bader charges", "method": {"name": "r²SCAN, with Bader's analysis of the density", "program": "our DFT code", "known_error": "In our tests on over 100 crystals, our DFT code's and VASP's mean charges of an element differed by 0.01 e in the median, and by about 0.3 e at most, in perchlorates, where our DFT code's match a calculation with all the electrons."}, "notes": ["Sites are numbered by element in the order of the structure's list, and are given only where an element's atoms differ by 0.05 e or more.", "A Bader charge is not an oxidation state: in a salt it's usually smaller, and in an alloy it also counts how the atoms share the space.", "Our own script averages the atoms' charges, and gives any maximum of the density on a bond between two like atoms of a non-metal or metalloid to those atoms.", "Electrons between the atoms, as in an electride, count as an atom's unless the density has a maximum there."], "values": {"mean_charges_e": {"V": 0.93, "P": -1.59}, "charges_of_unlike_sites_e": {"V1": 0.79, "V2": 1.0, "V3": 0.95, "V4": 0.97, "P1": -1.76, "P2": -1.56, "P3": -1.57}, "mean_basin_volumes_Å3": {"V": 10.1, "P": 16.9}}, "structure": {"cell": {"a": 9.267, "c": 3.216}, "sites": [["V", "3j", 0.013, 0.2656, 0], ["V", "3j", 0.1304, 0.6273, 0], ["V", "3k", 0.2013, 0.1976, 0.5], ["V", "3k", 0.5105, 0.1324, 0.5], ["P", "1a", 0, 0, 0], ["P", "3j", 0.4417, 0.2846, 0], ["P", "3k", 0.1707, 0.4629, 0.5]], "relaxed_in": "r²SCAN", "starting_structure": "a calculated one from the Materials Project"}, "ground_state": {"method": "r²SCAN", "program": "our DFT code", "energy_above_hull_meV_per_atom": 0, "magnetic_order": "none"}, "run_times": {"this_property": ["Our DFT code, r²SCAN single point with Bader charges (19 atoms, 405 k-points): 30 s on 16 vCPUs (AMD EPYC)."]}}